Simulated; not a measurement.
{"formula": "LaGdN2", "space_group": "R-3m", "property": "magnetic ground state among collinear orders", "method": {"name": "r²SCAN", "program": "dft", "known_error": "On compounds whose moments are Gd's in our tests, it told rightly whether a magnet has a net moment or is an antiferromagnet in 74 of 88, and gave a net moment to 14 of the 68 antiferromagnets. Its competing phases and elements may have used any of our builds. Put on one zero, their energies agreed within 0.13 meV per atom in nine of ten, but about one magnetic run in fifty ended in another state."}, "notes": ["The moments are spins alone, and a site's is that within a sphere whose radius is about 0.4 of its atom's shortest bond."], "caution": "Some of these results are doubtful; see the notes after them.", "structure": {"cell": {"a": 3.629, "c": 17.873}, "sites": [["La", "3a", 0, 0, 0], ["Gd", "3b", 0, 0, 0.5], ["N", "6c", 0, 0, 0.2459]], "relaxed_in": "r²SCAN", "starting_structure": "a calculated one from the Materials Project"}, "values": {"magnetic_order": "antiferromagnetic", "kind_of_order_is_decided_in_this_method": false, "net_moment_μB_per_formula_unit": 0.0, "site_moments_μB": {"Gd": [6.93, -6.93], "N": [0.07, -0.07]}, "list_of_orders": [{"order": "parallel spins", "energy_meV_per_magnetic_atom": 0}, {"order": "the ground state's order (spins opposed in none of the Gd–Gd pairs at 3.63 Å, none at 6.28 Å and all at 6.32 Å)", "energy_meV_per_magnetic_atom": 0.1}, {"order": "spins opposed in 1/3 of the Gd–Gd pairs at 3.63 Å, 2/3 at 6.28 Å and 1/6 at 6.32 Å", "energy_meV_per_magnetic_atom": 1.9}, {"order": "spins opposed in 2/3 of the Gd–Gd pairs at 3.63 Å, 2/3 at 6.28 Å and 1/3 at 6.32 Å", "energy_meV_per_magnetic_atom": 3.6}]}, "ground_state": {"method": "r²SCAN", "program": "dft", "energy_above_hull_meV_per_atom": 35}, "notes_on_the_results": {"notes": ["By their coarse meshes of k-points, the list's energies can be several meV off.", "Learned potentials relaxed some other structures of this formula and put them higher, and DFT didn't calculate them, so one may still be lower.", "The magnetic order is undecided, since the lowest states are too close to rank with confidence. One of them has a net moment of 7.0 μB per formula unit, and the values are for another. Spins are parallel out to 6.28 Å, and opposed in all of the Gd–Gd pairs at 6.32 Å and in none at 7.26 Å. The spins form alternating (001) layers, 6.0 Å apart.", "This is the lowest state found from eight collinear starts. The list's distances and energies, per Gd, are from rougher runs with fewer k-points, on the structure relaxed from parallel spins. With the full k-points, and relaxed only where that promised a gain, this state lies 0.4 meV per Gd below parallel spins. Relaxing this order promised next to no gain, so its structure is the one to which the parallel start relaxed. The list leaves out further states, from +3.7 up.", "In r²SCAN, a gap as narrow as this crystal's is often half the real one, or less."]}}